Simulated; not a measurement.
{"formula": "KCuF3", "space_group": "I4/mcm", "property": "band gap", "method": {"name": "HSE06, without phonons or spin–orbit coupling", "program": "dft", "known_error": "In our tests on 44 magnetic insulators of 3d metals, HSE06 missed the measured gap, mostly an edge of absorption, by 0.7 eV on average, and was usually too wide."}, "notes": ["Whether the gap is direct is judged in the zone of the magnetic cell, which is twice as large as the crystal's primitive cell and folds its bands.", "Excitations within a partly filled d shell can absorb light far below this gap.", "The remaining notes are on the crystal's structure and ground state.", "r²SCAN can choose the wrong magnetic order, or give one to a crystal that really has none."], "structure": {"cell": {"a": 5.828, "c": 7.812}, "sites": [["K", "4a", 0, 0, 0.25], ["Cu", "4d", 0, 0.5, 0], ["F", "4b", 0, 0.5, 0.25], ["F", "8h", 0.2287, 0.7287, 0]], "relaxed_in": "r²SCAN", "starting_structure": "a measured one from the Crystallography Open Database"}, "values": {"band_gap_eV": 4.43, "gap_type": "indirect", "least_direct_gap_eV": 4.47, "sizes_of_the_largest_moments_within_atomic_spheres_μB": {"Cu": 0.81}}, "measured": ["Measured: ordered moment 0.49 μB (for Cu, neutron diffraction)."], "ground_state": {"method": "r²SCAN", "program": "dft", "energy_above_hull_meV_per_atom": 0, "band_gap_eV": 1.26, "magnetic_order": "antiferromagnetic"}, "run_times": {"this_property": ["HSE06 single point with band energies (20 atoms, 32 k-points, bands at 2 k-points, spin-polarised): 44 s on 16 vCPUs (AMD EPYC)."]}}